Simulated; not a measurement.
{"formula": "Na5MnI8", "space_group": "Cmmm", "property": "band gap", "method": {"name": "HSE06, without phonons or spin–orbit coupling", "program": "dft", "known_error": "We have no test on such magnets, and in our tests on 44 magnetic insulators of 3d metals HSE06 missed the measured gap by 0.7 eV on average."}, "notes": ["The least direct gap is taken within one spin.", "Spin–orbit coupling, which is left out, may narrow this gap.", "In our tests on 207 iodides, it took 0.2 eV off the gap in the median, and up to 0.5.", "HSE06's band edges were sought on its k-mesh, at points where the ground state's bands lie at or near their edges, and where its own levels pointed to a narrower gap. So a place that symmetry doesn't fix is usually taken from those bands, and is only rough.", "HSE06 can hold up moments and open a false gap in a compound that is really a metal, as many with one d electron or a mixed valence are.", "HSE06 with spin–orbit coupling isn't set up here for magnets.", "Coordinates of k are in the reciprocal axes of the conventional cell.", "The remaining notes are on the crystal's structure and ground state.", "r²SCAN+U+rVV10 can choose the wrong magnetic order, or give one to a crystal that really has none."], "caution": "The crystal's structure or ground state is in some doubt; see the notes after the results.", "structure": {"cell": {"a": 8.807, "b": 12.659, "c": 8.865}, "sites": [["Na", "2a", 0, 0, 0], ["Na", "8m", 0.25, 0.25, 0.2482], ["Mn", "2d", 0, 0, 0.5], ["I", "4i", 0, 0.2612, 0], ["I", "4j", 0, 0.2377, 0.5], ["I", "8o", 0.227, 0, 0.2798]], "relaxed_in": "r²SCAN+U+rVV10 (U = 1.7 eV on Mn)", "starting_structure": "a calculated one, made by putting other elements into a structure from the Materials Project or the Crystallography Open Database and relaxing it with the learned potential PET-OMat"}, "values": {"band_gap_eV": 0.57, "gap_type": "indirect, but nearly direct", "valence_top_at": "Γ", "conduction_bottom_at": "zone-boundary point k = (0.5, 0.5, 0.5)", "least_direct_gap_eV": 0.58, "least_direct_gap_at": "near k = (0.4, 0, 0.5)", "band_gap_with_spin_orbit_eV": null, "sizes_of_the_largest_moments_within_atomic_spheres_μB": {"Mn": 4.32}}, "ground_state": {"method": "r²SCAN+U+rVV10", "program": "dft", "energy_above_hull_meV_per_atom": 60, "band_gap_eV": 0.11, "band_gap_with_spin_orbit_eV": 0.0, "magnetic_order": "ferromagnetic", "kind_of_order_is_decided_in_this_method": false}, "notes_on_the_results": {"notes": ["Both edges belong to the majority spin.", "The remaining notes are on the crystal's structure and ground state.", "The magnetic order is undecided, since the lowest states are too close to rank with confidence."]}, "run_times": {"this_property": ["HSE06 single point with band energies, 2 runs (14 atoms, 3×3×3 k-mesh, spin-polarised): 33 s (bands at 6 k-points) and 1.9 min (bands at 13 k-points) on 16 vCPUs.", "HSE06 single point with band energies (14 atoms, 3×3×3 k-mesh, bands at 6 k-points, spin-polarised): 26 s on 32 vCPUs (AMD EPYC).", "PBEsol+U single point, 2 runs (14 atoms, 8 k-points, spin-polarised): 6 to 7 s each on 4 vCPUs (AMD EPYC).", "PBEsol+U search for the lowest filling of the orbitals (14 atoms, 8 k-points, spin-polarised, light settings): 7 s on 4 vCPUs (AMD EPYC).", "Together these used 54 vCPU-minutes."]}}